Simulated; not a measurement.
{"formula": "AuIn6Bi2", "space_group": "P2/m", "property": "electric field gradients and quadrupole couplings", "method": {"name": "r²SCAN+rVV10", "program": "dft", "known_error": "These runs use's own PAW data, which differ from the ground state's."}, "notes": ["Spin–orbit coupling is left out, which can move the gradients at and beside Au, In and Bi. In our tests it moved some heavy elements' by next to nothing, and Bi's in Bi₂Se₃ by over half."], "caution": "Some of these results are doubtful; see the notes after them.", "values": {"sites": {"Au": {"Vzz_1e21_V_per_m2": -1.65, "asymmetry": 0.81, "isotope": "197Au", "quadrupole_coupling_size_MHz": 21.8, "highest_NQR_line_MHz": 12.0}, "In1": {"Vzz_1e21_V_per_m2": -8.04, "asymmetry": 0.27, "isotope": "115In", "quadrupole_coupling_size_MHz": 150, "highest_NQR_line_MHz": 24.9}, "In2": {"Vzz_1e21_V_per_m2": -12.4, "asymmetry": 0.52, "isotope": "115In", "quadrupole_coupling_size_MHz": 232, "highest_NQR_line_MHz": 37.8}, "In3": {"Vzz_1e21_V_per_m2": 9.98, "asymmetry": 0.41, "isotope": "115In", "quadrupole_coupling_size_MHz": 186, "highest_NQR_line_MHz": 30.6}, "Bi": {"Vzz_1e21_V_per_m2": 17.6, "asymmetry": 0.09, "Vzz_axis": "at 43° to its shortest bond (to In)", "isotope": "209Bi", "quadrupole_coupling_size_MHz": 180, "highest_NQR_line_MHz": 30.0}}}, "structure": {"cell": {"a": 7.64, "b": 4.605, "c": 8.473, "beta": 120.44}, "sites": [["Au", "1a", 0, 0, 0], ["In", "2m", 0.281, 0, 0.8742], ["In", "2m", 0.3963, 0, 0.2991], ["In", "2n", 0.0475, 0.5, 0.2199], ["Bi", "2n", 0.2981, 0.5, 0.6378]], "relaxed_in": "r²SCAN+rVV10", "starting_structure": "a calculated one from the Alexandria database"}, "ground_state": {"method": "r²SCAN+rVV10", "program": "dft", "energy_above_hull_meV_per_atom": 73, "magnetic_order": "none"}, "notes_on_the_results": {"notes": ["The gradients are for atoms at rest. Vzz is the tensor's principal value of largest size. A coupling is the size of eQVzz/h, for the isotope's tabulated quadrupole moment Q (Stone, IAEA, INDC(NDS)-0833, 2021, and for Bi arXiv:2503.19488). A site's number counts its element's sites in the structure's order.", "By Löwdin's projections in the DFT code, Bi's p orbital along the axis of Vzz holds 1.00 electrons, and the two across it 1.07 each on average. These counts move charge from anions to cations, so they compare only between sites with like neighbours, and to about 0.03 electron. In our tests an imbalance of under 0.2 electron followed the gradient poorly.", "The gradient at Au is less sure than the known error says. Those of linear gold(I) were 11 to 38% too small, and those of square-planar gold(III) up to 1.9 mm/s off, most of all where the measured one is near zero.", "At Au, In1, In2 and In3, a coarser mesh of k-points may change the gradient by up to a quarter, or by 0.04 × 10²¹ V/m² where it is small.", "Where the asymmetry is near 1, Vzz's sign and axis say little."]}, "run_times": {"this_property": ["r²SCAN+rVV10 single point with electric field gradients (9 atoms, 1,650 k-points): 28 s on 16 vCPUs (Intel Xeon).", "r²SCAN+rVV10 single point with electric field gradients on a coarser k-mesh as a check (9 atoms, 770 k-points): 1.8 min on 4 vCPUs (Intel Xeon).", "r²SCAN+rVV10 single point (9 atoms, 378 k-points): 20 s on 16 vCPUs (AMD EPYC).", "Together these used 20 vCPU-minutes."]}}